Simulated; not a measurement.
{"formula": "Cu2HgGeSe2S2", "space_group": "C2", "property": "point defect", "of": {"defect": "N on S's site"}, "method": {"name": "HSE06 supercell at one k-point, with the atoms held where r²SCAN left them after a search in PBEsol, and corrected for its size", "program": "VASP 6.6.1, with our DFT code for the band gap and the permittivities, our DFT code for the step to the valence-band top, and pydefect 0.10.1 for the correction", "known_error": "Only two deep acceptors' levels were checked, which were 0.06 and 0.13 eV deeper than measured; those tests had no host whose gap r²SCAN closes. Any check of this hybrid's levels against measurement, here or in the notes, used r²SCAN's step from the supercell's highest filled level to the valence-band top. None was repeated with the hybrid's own step, which is used here. That step is calculated in our DFT code, and is taken to be the same in VASP."}, "notes": ["Only the nearest neighbours are listed, so longer bonds may be left out.", "The remaining notes are on the crystal's structure and ground state.", "The ground state's two gaps alone don't show whether spin–orbit coupling has inverted the bands.", "r²SCAN puts Cu's and Ag's filled d levels too high, so such a compound's gap is typically 0.6 to 1.1 eV too narrow, and can close."], "caution": "Some of these results are doubtful; see the notes after them.", "values": {"host_band_gap_eV": 0.76, "stable_charges": [0, -1], "transition_levels": [{"charges": "0/-1", "above_valence_band_eV": null, "below_conduction_band_eV": null}]}, "structure": {"cell": {"a": 12.11, "b": 5.64, "c": 5.656, "beta": 117.1}, "sites": [["Cu", "4c", 0.2505, 0, 0.2803], ["Hg", "2a", 0, 0.5024, 0], ["Ge", "2b", 0, 0.0176, 0.5], ["Se", "4c", 0.1398, 0.7805, 0.8652], ["S", "4c", 0.1323, 0.234, 0.4036]], "relaxed_in": "r²SCAN", "starting_structure": "a calculated one from the Open Quantum Materials Database"}, "ground_state": {"method": "r²SCAN", "program": "our DFT code", "energy_above_hull_meV_per_atom": 19, "magnetic_order": "none"}, "notes_on_the_results": {"notes": ["Charges from +1 to −1 were calculated, in a supercell of 48 atoms whose images lie 10.4 Å apart. There, at one mean-value k-point, away from Γ, VASP relaxed ten defect structures with PBEsol, and then, with r²SCAN, the best at each charge that the defect held. A relaxation stops, often at its first step in the second functional, once it is predicted to gain under 4 meV more in the first or 8 meV in the second, and that gain is counted. One that runs out of steps may have up to 50 meV left. The size correction (after Kumagai and Oba) uses a static permittivity of 13.8 to 16.2 by axis, from our DFT code's perturbation theory with r²SCAN. That functional gives this crystal a direct gap of only 0.06 eV, so the permittivity is a rough one, from a coarse k-mesh that avoids the points of high symmetry.", "VASP then ran HSE06 on two of the defect's structures and on the perfect cell, with the atoms held. Those are the states that were stable in r²SCAN or might become so, and the hybrid hasn't tested any other charge. The valence-band top is the perfect cell's highest level, moved by HSE06's own step from its k-point to the true top, and the gap of 0.8 eV is HSE06's by our DFT code. Spin–orbit coupling is left out, and may narrow that gap by up to a few tenths of an eV. The step from the perfect cell's highest filled level to the valence-band top is 0.26 eV, by two HSE06 runs in our DFT code on r²SCAN's structures: the perfect supercell at its one k-point, and the crystal's own cell on a k-mesh. Having only one k-point shifts that level, usually downwards through the exact exchange, and counting the step from it cancels that error.", "A carrier that is widely spread in r²SCAN isn't shown to be localised in the hybrid. In so small a cell its exchange with itself and the size correction then make its level too deep, so that isn't settled. In our tests such acceptors came out 0.15 to 0.35 eV deeper than measured.", "As the Fermi level rises through the gap, the defect's charge goes from 0 to −1. (0/−1) isn't settled, and came out 0.14 eV above the valence-band top and 0.62 eV below the conduction-band bottom. No positive state was found to be stable in the gap.", "Counting from the valence-band top, the study from r²SCAN's energies, in the same gap, has (0/−1) shallow, about 0.021 eV from the valence-band top by a hydrogen-like model.", "At a charge of −1, it has 1 Ge at 1.84 Å, 2 Cu at 1.97 Å and 1 Hg at 2.23 Å, where S had 2 Cu at 2.27 Å, 1 Ge at 2.27 Å and 1 Hg at 2.60 Å. At a charge of 0, with one unpaired electron and 59% of the atoms' spin on two Cu and one N, it has 1 Ge at 1.85 Å, 2 Cu at 1.96 Å and 1 Hg at 2.24 Å, where S had 2 Cu at 2.27 Å, 1 Ge at 2.27 Å and 1 Hg at 2.60 Å."]}, "run_times": {"this_property": ["Our DFT code, r²SCAN single point (8 atoms, 60 k-points): 12 s on 4 vCPUs (AMD EPYC).", "Our DFT code, HSE06 single point with band energies, 2 runs (8 atoms, 5×5×5 k-mesh): 2.3 min (bands at 1 k-point) and 3.5 min (bands at 5 k-points) on 16 vCPUs (AMD EPYC).", "Our DFT code, HSE06 single point (8 atoms, 5×5×5 k-mesh): 1.7 min on 16 vCPUs (AMD EPYC).", "Our DFT code, r²SCAN single point with band energies (8 atoms, 5×5×5 k-mesh, bands at 4 k-points): 12 s on 4 vCPUs (AMD EPYC).", "Our DFT code, r²SCAN DFPT permittivity and Born charges with their ground state (8 atoms, 48 k-points): 2.6 min on 16 vCPUs (AMD EPYC).", "Our DFT code, r²SCAN DFPT Γ-point phonons with their ground state (8 atoms, 48 k-points): 14 min on 16 vCPUs (AMD EPYC).", "pydefect, finite-size charge corrections, 10 runs: 2 to 3 s each on 4 vCPUs (AMD EPYC), summing to 23 s.", "Our DFT code, HSE06 single point of the perfect supercell for the step to the valence-band top (48 atoms, 1 k-point): 15 s on 16 vCPUs (Intel Xeon).", "Our DFT code, HSE06 single point with band edges for the step to the valence-band top (8 atoms, 125 k-points): 25 s on 16 vCPUs (Intel Xeon).", "Its runs, timed or not, include those on the perfect crystal, and the semilocal search for the defect's structures."]}}